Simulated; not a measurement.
{"formula": "SrCu2Al2", "space_group": "I4/mmm", "property": "plasma frequency and Fermi velocity", "method": {"name": "r²SCAN", "program": "The DFT code and BoltzTraP2 26.3.1", "known_error": "In our tests on 28 metals, its plasma frequencies missed the measured ones by 13% in the median and were mostly too high, most of all in the magnets Fe and FeSn, at 1.7 and 2.6 times the measured."}, "notes": ["BoltzTraP2 interpolated the bands from 1237 irreducible k-points. The sums over the Fermi surface are at 300 K, without spin–orbit coupling. The plasma frequency is Drude's, unscreened. All electrons are taken to have one mean free path λ, which isn't calculated. Correlations that make electrons heavier are left out."], "caution": "The crystal's structure or ground state is in some doubt; see the notes after the results.", "values": {"plasma_frequency_eV": 6.03, "rms_fermi_velocity_1e5_m_per_s": 7.39, "resistivity_times_mean_free_path_1e-16_ohm_m2": 10.4, "lowest_plasma_frequency_eV": 4.81, "highest_plasma_frequency_eV": 6.56, "resistivity_times_mean_free_path_along_best_axis_1e-16_ohm_m2": 8.81, "resistivity_times_mean_free_path_along_worst_axis_1e-16_ohm_m2": 16.4}, "structure": {"cell": {"a": 4.178, "c": 10.954}, "sites": [["Sr", "2a", 0, 0, 0], ["Cu", "4e", 0, 0, 0.3774], ["Al", "4d", 0, 0.5, 0.25]], "relaxed_in": "r²SCAN", "starting_structure": "a calculated one from the Open Quantum Materials Database"}, "ground_state": {"method": "r²SCAN", "program": "dft", "energy_above_hull_meV_per_atom": 69, "magnetic_order": "none"}, "notes_on_the_results": {"notes": ["The plasma frequency is 6.56 eV in the ab plane and 4.81 along c, with a root mean square of 6.03. On their own k-mesh, these sums have 0.49 states per eV and atom at the Fermi level.", "The resistivity times λ is 8.81 × 10⁻¹⁶ Ω m² in the ab plane and 16.4 along c, with a harmonic mean of 10.4.", "The remaining notes are on the crystal's structure and ground state.", "Learned potentials relaxed some other structures of this formula and put them higher, and DFT didn't calculate them, so one may still be lower."]}, "run_times": {"this_property": ["r²SCAN single point with band energies, 5 runs (5 atoms, 512 k-points): from 9 s (bands at 89 k-points) to 20 s (bands at 320 k-points) on 4 vCPUs (AMD EPYC), summing to 76 s.", "r²SCAN single point with band energies, 2 runs (5 atoms, 512 k-points): 6 s (bands at 525 k-points) and 9 s (bands at 1,237 k-points) on 16 vCPUs (AMD EPYC).", "BoltzTraP2, band interpolation and Boltzmann transport, 4 runs (5 atoms, 5 bands): from 10 s (187 irreducible k-points) to 20 s (1,237 irreducible k-points) on 4 vCPUs (AMD EPYC), summing to 54 s.", "Together these used 13 vCPU-minutes."]}}